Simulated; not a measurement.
{"formula": "Hf4CAs2N", "space_group": "P-3m1", "property": "relaxed structure and formation energy", "method": {"name": "r²SCAN", "program": "dft", "known_error": "On compounds other than oxides and halides in our tests, it missed measured formation enthalpies by 0.06 eV per atom and volumes by 1.6% on average. Its competing phases and elements may have used any of our builds. Put on one zero, their energies agreed within 0.13 meV per atom in nine of ten, but about one magnetic run in fifty ended in another state."}, "notes": ["A learned potential took the relaxation's first steps, and DFT finished it. No distortion of lower symmetry was looked for, except any that an order of spins or orbitals brings, so the crystal may be unstable against one.", "The values with spin–orbit coupling rest on a further run, with no atom moved. All the others leave it out.", "The hull is built from a list of measured and predicted phases of these elements, in the same method. Most of those were relaxed by a learned potential and then loosely by DFT, which in a few left the potential's cell as it was.", "In our tests the cohesive energies of 22 transition metals missed by 0.4 eV per atom on average, and a compound carries its elements' errors in proportion.", "The states at the Fermi level are averaged over about 0.1 eV.", "A label such as Hf1 counts that element's sites, in the structure's order.", "Our list of phases has no other structure of this formula, so none was compared."], "structure": {"cell": {"a": 3.429, "c": 12.212}, "sites": [["Hf", "2d", "1/3", "2/3", 0.1002], ["Hf", "2d", "1/3", "2/3", 0.4027], ["C", "1a", 0, 0, 0], ["As", "2d", "1/3", "2/3", 0.7464], ["N", "1b", 0, 0, 0.5]], "relaxed_in": "r²SCAN", "before_relaxation": {"source": "a calculated one from the Open Quantum Materials Database", "space_group": "P-3m1", "cell": {"a": 3.417, "c": 12.342}, "sites": [["Hf", "2d", "1/3", "2/3", 0.0993], ["Hf", "2d", "1/3", "2/3", 0.4034], ["C", "1a", 0, 0, 0], ["As", "2d", "1/3", "2/3", 0.7468], ["N", "1b", 0, 0, 0.5]]}}, "values": {"formation_energy_eV_per_atom": -1.265, "energy_above_hull_meV_per_atom": 95, "cohesive_energy_eV_per_atom": 6.71, "band_gap_eV": 0.0, "states_at_fermi_level_per_eV_per_atom": 0.32, "unenhanced_sommerfeld_coefficient_mJ_per_K2_per_mol_of_atoms": 0.76, "density_g_per_cm3": 11.89, "volume_Å3_per_atom": 15.54, "magnetic_order": "none", "formation_energy_with_spin_orbit_eV_per_atom": -1.263, "band_gap_with_spin_orbit_eV": 0.0, "states_at_fermi_level_with_spin_orbit_per_eV_per_atom": 0.33, "dimensions_of_bonding": 3, "is_polar": false, "nearest_neighbours_Å": {"Hf–N": 2.31, "Hf–C": 2.33, "Hf–As": 2.69}, "neighbours": {"Hf1": "3 C at 2.33 Å, 3 As at 2.72 Å and 10 Hf (3 at 3.15, 6 at 3.43 and 1 at 3.69 Å) [HfC₃As₃ octahedron, angles 78 to 95°]", "Hf2": "3 N at 2.31 Å, 3 As at 2.69 Å and 10 Hf (3 at 3.09, 6 at 3.43 and 1 at 3.69 Å) [HfN₃As₃ octahedron, angles 79 to 96°]", "C": "6 Hf at 2.33 Å", "As": "6 Hf (3 at 2.69 and 3 at 2.72 Å)", "N": "6 Hf at 2.31 Å"}, "lowest_mixture_of_other_formulas": [{"formula": "HfAs", "space_group": "P6_3/mmc", "share_of_atoms": 0.5, "formation_energy_eV_per_atom": -1.151, "structure_is_from": "the Materials Project"}, {"formula": "Hf2CN", "space_group": "I4_1/amd", "share_of_atoms": 0.5, "formation_energy_eV_per_atom": -1.568, "structure_is_from": "our own calculations"}], "energy_above_that_mixture_meV_per_atom": 95}, "notes_on_the_results": {"notes": ["Through its 3 C and 3 As, Hf1 shares a face with 1 Hf, edges with 9 Hf, and corners with 9 Hf (Hf–C/As–Hf 137 to 180°). Through its 3 As and 3 N, Hf2 shares a face with 1 Hf, edges with 9 Hf, and corners with 9 Hf (Hf–N/As–Hf 137 to 180°).", "The formation energy is relative to hcp Hf, graphite, black As (not its usual form) and N₂ molecules.", "No lower state came from starting with parallel spins."]}, "run_times": {"relaxation_and_ground_state": ["The learned potential PET-MAD, first guess at the structure, which DFT may not use (8 atoms): 11 s on 4 vCPUs (AMD EPYC).", "r²SCAN single point, 5 runs (8 atoms): from 15 s (300 k-points, light settings) to 27 s (900 k-points) on 4 vCPUs (Intel Xeon), summing to 1.9 min.", "r²SCAN relaxation, 2 runs (8 atoms): 7 s (363 k-points, 6 steps) and 13 s (900 k-points, 5 steps) on 16 vCPUs (AMD EPYC).", "r²SCAN single point with band energies (8 atoms, 450 k-points, bands at 182 k-points): 8 s on 16 vCPUs (AMD EPYC).", "r²SCAN single point with density of states (8 atoms, 225 k-points, 1,800-point k-mesh for the density of states): 38 s on 4 vCPUs (Intel Xeon).", "r²SCAN+SOC single point with density of states (8 atoms, 225 k-points, 1,800-point k-mesh for the density of states): 22 s on 16 vCPUs (AMD EPYC).", "Together these used 24 vCPU-minutes."]}}